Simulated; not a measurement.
{"formula": "Y2O3", "space_group": "Ia-3", "property": "a dopant's or impurity's charge states, levels and formation energy", "of": {"defect": "Ba on Y's site", "site": ["Y", "8a", 0, 0, 0]}, "series": ["Guests on Y's site in Y2O3 (Ia-3)", "Ba on Y's site in different crystals"], "results": {"r²SCAN": {"method": {"name": "r²SCAN supercell at one k-point, searched from several starting structures in PBEsol, corrected for its size, and set against HSE06's band edges, with the energies of the states that are stable or nearly so from a larger supercell of 160 atoms", "program": "VASP 6.6.1 for the supercells and the alignment of the band edges, and our DFT code for the host's permittivities, gap in HSE06 and competing phases, with our own scripts for the search, the relaxations and the size correction", "known_error": "As it's run here, 23 levels of single acceptors were 0.20 eV from measured ones on average, or 48% of their mean depth, and mostly too deep. It gave no value for 1 more, which may be the harder ones. The tests of the method as it's run here weren't blind: the calculation, and our rules for which values count, were refined after results on those cases had been seen, though nothing was fitted to them. With earlier builds and no larger supercell, a blind test missed our pass mark on 15 acceptors, whose depths were 0.20 eV from measured ones on average (75% of the mean depth), and mostly too large. Localised holes have come out as much as 0.8 eV too deep, which for Zn in Ga₂O₃ was 108% of the measured depth. Formation energies were checked only for 8 interstitial 3d metals in Si, and were 0.43 eV (16%) from measured ones on average, and mostly too low.", "formation_energies": "They are VASP's, all raised by 0.01 eV, which is our DFT code's difference from it on single points at a charge of −1, each with its own elements. That is because VASP's PAW files here are lighter."}, "values": {"host_band_gap_in_HSE06_eV": 5.65, "stable_charges": [0, -1], "further_charges_may_be_stable": true, "transition_levels": [{"charges": "0/-1", "rests_on": "the carrier's orbital in the distorted cell without it, which avoids self-interaction", "above_valence_band_eV": 1.14, "below_conduction_band_eV": 4.52, "kind": "hole localised at the defect"}], "formation_energy_with_fermi_level_at_valence_band_top_eV": {"0": 2.36, "-1": 3.5}, "formation_energy_with_fermi_level_in_mid_gap_eV": 0.67, "growth_for_these_energies": {"favours_the_defect": "most", "chemical_potentials_from_elements_at_0_K_eV": {"Ba": -4.62, "Y": -8.04}, "in_equilibrium_with": ["O₂ gas at 1000 K and 1 bar", "solid BaY₂O₄ from the Materials Project"]}, "unpaired_electrons": {"0": 1, "-1": 0}, "capture_of_a_carrier": {"charge_before": 0, "captures": "electron", "zero_phonon_line_eV": 4.52, "relaxation_energy_eV": 1.14, "mean_phonon_energy_meV": 51, "huang_rhys_factor": 22.2, "classical_barrier_to_nonradiative_capture_eV": 2.52, "emission_peak_if_radiative_eV": 3.38, "emission_width_at_300_K_eV": 0.65}}, "bader_charges": {"method": "Bader's partition of r²SCAN's density in our DFT code, on VASP's structures and spins, in units of e. They are usually much smaller than formal charges.", "by_the_cell's_charge": {"−1": {"guest": 1.5, "atom_that_it_replaces": 2.22, "nearest_neighbours": [{"element": "O", "count": 6, "mean_charge": -1.46, "in_the_perfect_crystal": -1.47}]}}}, "second_code": {"method": "Our DFT code repeated the stable states in r²SCAN as single points on VASP's structures and spins, with its own PAW files and its own energies of the elements. It then searched each for a lower electronic state, with the spin free and the atoms held. The structures, the band edges, any change in a larger supercell and any hydrogen-like estimate are taken from the first calculation, so those aren't checked. For a localised carrier only the closed shell at its structure was repeated, since its energy is taken from that.", "levels_above_valence_band": {"(0/−1)": {"VASP_eV": 1.14, "dft_eV": 1.13, "difference_as_percent_of_the_gap": -0.1}}, "formation_energy_from_the_elements_in_mid_gap": {"VASP_eV": 4.08, "dft_eV": 4.09, "difference_as_percent": 0.1}, "search_by_charge": {"−1": "It found no state more than 0.05 eV lower."}}}, "HSE06": {"method": {"name": "HSE06 supercell at one k-point, with the atoms relaxed from where r²SCAN left them after a search in PBEsol, and also from where the other hybrid did, and corrected for its size, with r²SCAN's changes of energy in a larger supercell of 160 atoms", "program": "Our DFT code, after the semilocal runs in VASP 6.6.1, with our own scripts for the search, the relaxations and the size correction", "known_error": "As it's run here, 22 levels of single acceptors were 0.12 eV from measured ones on average, or 29% of their mean depth. It gave no value for 2 more, which may be the harder ones. The tests of the method as it's run here weren't blind: the calculation, and our rules for which values count, were refined after results on those cases had been seen, though nothing was fitted to them. It usually binds a localised hole less deeply than the study in r²SCAN does."}, "values": {"host_band_gap_eV": 5.65, "stable_charges": [1, 0, -1], "transition_levels": [{"charges": "+1/0", "above_valence_band_eV": 0.51, "below_conduction_band_eV": 5.14}, {"charges": "0/-1", "above_valence_band_eV": 0.77, "below_conduction_band_eV": 4.89}], "capture_of_a_carrier": {"charge_before": 0, "captures": "electron", "zero_phonon_line_eV": 4.89, "relaxation_energy_eV": 1.33, "mean_phonon_energy_meV": 52, "huang_rhys_factor": 25.8, "classical_barrier_to_nonradiative_capture_eV": 2.37, "emission_peak_if_radiative_eV": 3.55, "emission_width_at_300_K_eV": 0.71}}}, "DD-RSH-CAM": {"method": {"name": "DD-RSH-CAM supercell at one k-point, with the atoms relaxed from where r²SCAN left them after a search in PBEsol, and also from where the other hybrid did, and corrected for its size, with r²SCAN's changes of energy in a larger supercell of 160 atoms", "program": "Our DFT code, after the semilocal runs in VASP 6.6.1, with our own scripts for the search, the relaxations and the size correction", "known_error": "As it's run here, 20 levels of single acceptors were 0.53 eV from measured ones on average, or 122% of their mean depth, and mostly too deep. We count that as a miss. It gave no value for 4 more, which may be the harder ones. The tests of the method as it's run here weren't blind: the calculation, and our rules for which values count, were refined after results on those cases had been seen, though nothing was fitted to them. Localised holes have come out over 1 eV too deep, which for Li in MgO is over 150% of the measured depth."}, "values": {"host_band_gap_eV": 7.08, "stable_charges": [1, 0, -1], "transition_levels": [{"charges": "+1/0", "above_valence_band_eV": 1.81, "below_conduction_band_eV": 5.27}, {"charges": "0/-1", "above_valence_band_eV": 1.98, "below_conduction_band_eV": 5.1}], "capture_of_a_carrier": {"charge_before": 0, "captures": "electron", "zero_phonon_line_eV": 5.1, "relaxation_energy_eV": 1.33, "mean_phonon_energy_meV": 49, "huang_rhys_factor": 27.3, "classical_barrier_to_nonradiative_capture_eV": 2.68, "emission_peak_if_radiative_eV": 3.77, "emission_width_at_300_K_eV": 0.7}}}}, "agreement": "The functionals r²SCAN, HSE06 and DD-RSH-CAM agree that this defect can turn negative (an acceptor level), but not on whether it can also turn positive (a donor level): in r²SCAN it is stable at a charge of 0 and −1; in HSE06 and DD-RSH-CAM at +1, 0 and −1. A level counts here however deep it is, and needn't dope the crystal. In r²SCAN a state at a disputed charge isn't counted, so that difference may not be real. Further charges may be stable in r²SCAN. Of the levels that can be compared, (+1/0) differs most: HSE06 and DD-RSH-CAM put it 9% and 26% of the way up their gaps, and differ by 17% of the gap. These results aren't independent: the hybrids start from r²SCAN's structures and spins, or from each other's, and try no other charge, and r²SCAN takes HSE06's band edges.", "formation_energy_from_the_elements_in_mid_gap": {"about": "The guest comes from its element at 0 K, and any atom that it replaces returns to its own, so no compound limits their chemical potentials. The Fermi level is in the middle of HSE06's gap, and each method has its own lowest charge there. The elements have r²SCAN's structures and magnetic orders in each method, but for weak moments and moves worth under 0.05 eV, and any change that r²SCAN found in a larger supercell is added in each. Unless it's noted otherwise, the r²SCAN and rev-vdW-DF2 values are VASP's, shifted by our DFT code's difference from it on single points in r²SCAN. The HSE06 value comes from the same code and supercells as its levels, with no dispersion forces. The rev-vdW-DF2 value comes from single points in VASP on r²SCAN's structures and spins, at each charge within 0.5 eV of the lowest in r²SCAN. HSE06's and rev-vdW-DF2's formation energies haven't been checked against measurements. HSE06's value rests on elemental Y, and a hybrid is poorly suited to a metal with partly filled d bands.", "r²SCAN": {"program": "VASP, shifted towards our DFT code", "charge": -1, "energy_eV": 4.09}, "HSE06": {"program": "our DFT code", "charge": -1, "energy_eV": 4.14, "by_charge_with_fermi_level_at_valence_band_top_eV": {"+1": 5.69, "0": 6.2, "−1": 6.97}}, "rev-vdW-DF2": {"program": "VASP, shifted towards our DFT code", "charge": -1, "energy_eV": 3.69}, "agreement": {"on_the_sign": "they agree", "spread_eV": 0.45, "spread_as_percent_of_the_mean_size": 11}}, "explaining_quantities": {"about": "These are for the first supercell, and the charges that came out stable, except those whose energy is only an estimate. Each functional relaxes from the last one's structure, and stops once it's predicted to gain under 8 meV more (16 in r²SCAN, after its first step), so distances may be a few hundredths of an Å off its own minimum, or still the last one's. One k-point can split bonds that should be equal, by as much as 6% for a soft centre in a narrow gap, and so a splitting of that size doesn't show a real distortion. A guest's move off its site may be false too. Orbitals are Kohn–Sham ones at the supercell's one k-point, which misses the band edges, and count from that functional's own valence-band top with no correction for the cell's charge, so they aren't transition levels. The nearest atoms needn't all be bonded.", "host_band_edges_on_r²SCAN's_structure_with_the_mean_potentials_aligned": {"r²SCAN": {"valence_band_top_eV": 0.0, "conduction_band_bottom_eV": 4.67}, "HSE06": {"valence_band_top_eV": -0.74, "conduction_band_bottom_eV": 4.92}}, "host_static_permittivity_in_r²SCAN_principal_values": [12.8, 12.8, 12.8], "r²SCAN": {"moments_and_shares": "within VASP's atomic spheres", "nearest_atoms_of_the_replaced_atom_Å": {"O": [2.28, 2.28, 2.28, 2.28, 2.28, 2.28]}, "by_charge": {"0": {"nearest_atoms_Å": {"O": [2.55, 2.55, 2.56, 2.56, 2.58, 2.65]}, "guest_off_its_site_Å": 0.06, "largest_move_of_a_host_atom_Å": 0.48, "percent_of_the_trapped_carrier_on_the_guest": 2}, "-1": {"no_atom_moved_in_this_functional": true, "nearest_atoms_Å": {"O": [2.56, 2.56, 2.56, 2.56, 2.56, 2.56]}, "guest_off_its_site_Å": 0.01, "largest_move_of_a_host_atom_Å": 0.29, "the_cell's_moment_μB": 0, "highest_filled_orbital": {"eV": 0.17, "percent_on_the_guest": 4}, "lowest_empty_orbital": {"eV": 5.11, "percent_on_the_guest": 1}}}}, "HSE06": {"moments_and_shares": "Hirshfeld's and Voronoi's, in our DFT code", "nearest_atoms_of_the_replaced_atom_Å": {"O": [2.28, 2.28, 2.28, 2.28, 2.28, 2.28]}, "by_charge": {"+1": {"nearest_atoms_Å": {"O": [2.5, 2.5, 2.53, 2.56, 2.59, 2.6]}, "guest_off_its_site_Å": 0.02, "largest_move_of_a_host_atom_Å": 0.36, "the_cell's_moment_μB": 2, "moment_on_the_guest_μB": 0.06, "highest_filled_orbital": {"eV": 0.06, "percent_on_the_guest": 3}, "lowest_empty_orbital": {"eV": 1.4, "percent_on_the_guest": 4}}, "0": {"nearest_atoms_Å": {"O": [2.53, 2.55, 2.56, 2.56, 2.57, 2.66]}, "guest_off_its_site_Å": 0.03, "largest_move_of_a_host_atom_Å": 0.48, "the_cell's_moment_μB": 1, "moment_on_the_guest_μB": 0.01, "highest_filled_orbital": {"eV": 0.11, "percent_on_the_guest": 4}, "lowest_empty_orbital": {"eV": 1.79, "percent_on_the_guest": 2}}, "-1": {"nearest_atoms_Å": {"O": [2.57, 2.57, 2.57, 2.57, 2.57, 2.57]}, "guest_off_its_site_Å": 0.0, "largest_move_of_a_host_atom_Å": 0.3, "the_cell's_moment_μB": 0, "highest_filled_orbital": {"eV": 0.14, "percent_on_the_guest": 4}, "lowest_empty_orbital": {"eV": 6.12, "percent_on_the_guest": 2}}}}, "DD-RSH-CAM": {"moments_and_shares": "Hirshfeld's and Voronoi's, in our DFT code", "nearest_atoms_of_the_replaced_atom_Å": {"O": [2.28, 2.28, 2.28, 2.28, 2.28, 2.28]}, "by_charge": {"+1": {"nearest_atoms_Å": {"O": [2.47, 2.48, 2.55, 2.55, 2.64, 2.65]}, "guest_off_its_site_Å": 0.1, "largest_move_of_a_host_atom_Å": 0.35, "the_cell's_moment_μB": 2, "moment_on_the_guest_μB": 0.05, "highest_filled_orbital": {"eV": 0.06, "percent_on_the_guest": 4}, "lowest_empty_orbital": {"eV": 3.89, "percent_on_the_guest": 4}}, "0": {"nearest_atoms_Å": {"O": [2.49, 2.55, 2.55, 2.56, 2.56, 2.66]}, "guest_off_its_site_Å": 0.06, "largest_move_of_a_host_atom_Å": 0.38, "the_cell's_moment_μB": 1, "moment_on_the_guest_μB": 0.03, "highest_filled_orbital": {"eV": 0.14, "percent_on_the_guest": 4}, "lowest_empty_orbital": {"eV": 3.95, "percent_on_the_guest": 4}}, "-1": {"nearest_atoms_Å": {"O": [2.57, 2.57, 2.57, 2.57, 2.57, 2.57]}, "guest_off_its_site_Å": 0.0, "largest_move_of_a_host_atom_Å": 0.31, "the_cell's_moment_μB": 0, "highest_filled_orbital": {"eV": 0.14, "percent_on_the_guest": 4}, "lowest_empty_orbital": {"eV": 7.57, "percent_on_the_guest": 3}}}}}, "structure": {"host": {"relaxed_in": "r²SCAN", "relaxed_by": "our DFT code", "cell": {"a": 10.609}, "sites": [["Y", "8a", 0, 0, 0], ["Y", "24d", 0.2826, 0, 0.25], ["O", "48e", 0.0983, 0.1408, 0.6299]], "starting_structure": "a measured one from the Crystallography Open Database"}, "defect_in_r²SCAN": {"supercell_vectors_Å": [[0.0, 0.0, -10.609], [0.0, 10.609, 0.0], [10.609, 0.0, 0.0]], "the_16_nearest_atoms_from_the_guest_by_charge_Å": {"0": [["O", 1.49, -1.22, 1.67], ["O", 1.29, -1.67, -1.44], ["O", -1.63, -1.48, 1.3], ["O", -1.22, 1.66, 1.53], ["O", 1.71, 1.49, -1.22], ["O", -1.44, 1.44, -1.69], ["Y", 2.42, -0.04, -2.65], ["Y", -2.32, 0.02, 2.76], ["Y", 0.0, -2.68, 2.41], ["Y", 2.73, -2.36, 0.07], ["Y", -2.72, 2.36, 0.12], ["Y", 0.21, 2.77, -2.39], ["Y", 0.09, -2.68, -2.95], ["Y", -2.62, -3.02, 0.08], ["O", -1.31, -1.0, -3.64], ["Y", -3.03, 0.03, -2.64]], "-1": [["O", 1.48, -1.26, 1.66], ["O", -1.26, 1.66, 1.48], ["O", 1.66, 1.48, -1.26], ["O", -1.67, -1.49, 1.25], ["O", 1.25, -1.67, -1.49], ["O", -1.49, 1.25, -1.67], ["Y", 2.69, -2.37, 0.02], ["Y", -2.37, 0.03, 2.69], ["Y", -2.7, 2.36, -0.03], ["Y", -0.03, -2.7, 2.36], ["Y", 2.36, -0.03, -2.7], ["Y", 0.03, 2.69, -2.37], ["Y", 3.0, -0.04, 2.66], ["Y", 2.66, 3.0, -0.05], ["Y", -0.05, 2.66, 3.0], ["Y", -3.01, 0.03, -2.67]]}}}, "notes": {"on all the methods": ["Charges from +1 to −1 were calculated, in a supercell of 80 atoms whose images lie 10.6 Å apart. There, at one mean-value k-point, away from Γ, VASP relaxed 64 defect structures with PBEsol, and then, with r²SCAN, the best at each charge that the defect held. A relaxation stops, often at its first step in the second functional, once it is predicted to gain under 4 meV more in the first or 8 meV in the second (16 after its first step), and that gain is counted. One that runs out of steps may have up to 50 meV left. The size correction (after Kumagai and Oba) uses a static permittivity of 12.8. Of the structures in PBEsol, 8 began from random distortions on the reported site, at charges of +1 and −1. Where PBEsol left other forms near the best there, the lowest few were relaxed in r²SCAN too. Last, at +1, eight in PBEsol began with two of the host's O atoms joined. That stage found no clearly lower state that is counted. Each of two sites of Y had its own search through the charges. The numbers here are for the site Y1, on which the defect costs least in r²SCAN, to within 0.05 eV, at a charge of 0.", "The levels on the other site are only for information, and are from r²SCAN's energies in the first supercell, counted from HSE06's valence-band top. On Y2 it costs 0.20 eV more in mid-gap, and has (0/−1) at 1.24 eV.", "Only the nearest neighbours are listed, so longer bonds may be left out.", "An element's sites are numbered in the order in which the structure lists them.", "Every value leaves out spin–orbit coupling, which in r²SCAN hardly changes the host's gap.", "The host was relaxed with its symmetry kept. On a coarser k-mesh that both codes took, VASP's gap with the supercell's PAW files differs from our DFT code's in HSE06 by −0.007 eV (−0.1%), and in DD-RSH-CAM by −0.018 eV (−0.3%).", "DD-RSH-CAM's share of exact exchange comes from the electronic permittivity in r²SCAN, and wasn't made self-consistent. Fitted to the screening in the random-phase approximation on r²SCAN's bands, its inverse range is 1.37 Å⁻¹.", "The search can still miss a lower structure. In 91 settled defects of a random sample, twelve further random starting structures at each charge that they held lowered the least energy at some Fermi level by over 0.1 eV in 11, in r²SCAN's first supercell. The median of those falls was 0.4 eV (17% of the gap), and the largest 1.9 eV. Counting unstable charges too, 27 of 424 states fell by over 0.1 eV. This record's values include no such further random structures.", "To scale any error here, 0.1 eV is 1.8% of this crystal's gap in HSE06. The tests and other runs of ours that the methods' notes cite mostly used earlier builds of the programs."], "on r²SCAN": ["Aligned by the mean electrostatic potential, HSE06's valence-band top lies 0.74 eV below r²SCAN's, and its conduction-band bottom 0.24 eV above r²SCAN's, whose gap is 4.67 eV with the supercell's settings. Unless it is said below, a deep level stays put while those edges move, so its depth changes by that edge's shift.", "With r²SCAN, VASP also relaxed the states that are stable or nearly so in a larger supercell, of 160 atoms whose images lie 15.0 Å apart, and corrected them likewise. That changed their energies by +0.04 eV at 0 with the hole trapped, +0.04 eV at 0 with the hole trapped in another way and −0.01 eV at −1. The results include those changes, while the structures and the relaxation that follows a capture are the first cell's. Any other charge takes the change of the nearest one that was repeated without a trapped carrier. Counting from the valence-band top, the first cell alone gave (0/−1) at 1.18 eV.", "At the level (0/−1) the hole is localised on a pair of O that were 2.80 Å apart. Its energy is taken from the orbital that it empties, in the distorted cell with that orbital filled, since r²SCAN would spread it out, and moves with the valence-band top from r²SCAN to HSE06. It isn't clear whether one of its orbitals shifts with a band edge from r²SCAN to HSE06, which leaves its donor level unsettled.", "At a charge of −1, it has 6 O at 2.56 Å, where Y had 6 O at 2.28 Å. At a charge of 0 the defect has the localised hole. It is shared by two O, which close from 2.80 to 2.50 Å and hold 50% and 29% of its orbital.", "At a charge of 0 the defect can capture an electron from the conduction-band bottom, which frees 4.52 eV. The atoms then move, by 2.7 amu^½ Å in mass-weighted distance, and give 1.14 eV to phonons, so the emission peaks at 3.38 eV. Of that relaxation, 0.32 eV is the correction for the cell's size, mostly for the ions' polarisation beyond it. The motion and its forces are only those within the cell. By the forces that set off that motion, the phonons' mean energy is 51 meV, and so the Huang–Rhys factor is 22. That makes the band 0.57 eV wide at half its height in the cold, and 0.65 eV at 300 K. The two states' parabolas cross 2.5 eV up, which is the classical barrier to capture without light. Any error in HSE06's gap passes into these energies. Stiff modes rule the phonons' mean energy, so the Huang–Rhys factor is a lower bound. The electron is taken from its band's edge, though by this method it first traps itself in this crystal, by perhaps 0.41 eV, which would lower the zero-phonon line by as much. In our tests of an earlier version of this method in GaN, emission peaks were 0.15 to 0.9 eV too low, or 4 to 26% of its gap.", "These further numbers aren't settled. A state at a charge of +1 isn't counted, since this method can't put a further, loosely held hole on the same footing as the trapped first one. If it is counted, then by r²SCAN's own states, at +1, 0 and −1, without the trapped one, (+1/−1) lies 0.52 eV above the valence-band top. A carrier in a wide orbital is counted from its band edge there, and moves with it from r²SCAN to HSE06. The energy of so spread a hole depends on the cell. At its one k-point, the perfect crystal's highest filled level lies 0.03 eV below the valence-band top.", "By this method a hole also traps itself in the perfect crystal, by 0.51 eV, so no more than the rest of its depth binds it to the defect.", "O₂ is taken as no richer than at 1000 K and 1 bar, and all else is at 0 K. With the Fermi level less than 2.16 eV below the conduction-band bottom its energy is below zero, so it would form until it had pushed the Fermi level back.", "The supercell's shape and volume were held, and the strain around this Ba reaches its images, so the formation energies may be too high or too low.", "HSE06 often makes so wide a gap too narrow, by a few tenths of an eV or, in the widest, by over 2 eV, so levels may lie further from one edge or both than is given, and one just inside the true gap may be missed. The edges' error also passes into the formation energies of charged states, and of those with a shallow or localised carrier.", "The chemical potentials rest on energies at 0 K in r²SCAN, by our DFT code, of the elements, the host and any competing phases, each relaxed within its symmetry and searched for lower magnetic states in small cells. Those phases were picked from lists of known and predicted crystals by earlier calculations and learned potentials' estimates, so one may have been missed. Unmeasured cells that seem to be only the host with a little of the guest weren't counted."], "on HSE06": ["Our DFT code then relaxed the perfect cell and six of the defect's structures in HSE06, on the same lattice. The perfect cell's atoms hardly moved. The valence-band top and the gap of 5.65 eV are HSE06's by our DFT code for the crystal's own cell, whose atoms were relaxed likewise, but on a k-mesh and with its symmetry kept. That hardly changed the gap.", "At each structure's end our DFT code searched for a lower electronic state, with the net spin free. The atoms were held in that search, so it can miss a state that is lower only once they have moved. For the states that count it found none more than 0.03 eV lower.", "At a charge of 0 the defect was also relaxed from the structure and spin that it has in DD-RSH-CAM, which gave no clearly lower state that it holds tightly.", "With r²SCAN, VASP also relaxed the states that are stable or nearly so in a larger supercell, of 160 atoms whose images lie 15.0 Å apart, and corrected them likewise. That changed their energies by +0.04 eV at 0 and −0.01 eV at −1. HSE06 wasn't run in that cell, and its energies at those charges are given the same changes. Any other charge takes the change of the nearest one that was repeated without a trapped carrier. Where its own hole is spread and not trapped, that state takes the change of the one without it.", "As the Fermi level rises through the gap, the defect's charge goes from +1 to 0, then −1. (+1/0) lies 0.51 eV above the valence-band top and 5.14 eV below the conduction-band bottom. (0/−1) lies 0.77 eV above the valence-band top and 4.89 eV below the conduction-band bottom.", "Counting from the valence-band top, the study from r²SCAN's energies, in the same gap, has (0/−1) at 1.14 eV. That study's energy at a charge of 0 isn't plain r²SCAN's, whose self-interaction tends to spread a carrier. The trapped hole's energy is taken from its orbital, as calculated in the same structure without that carrier.", "At a charge of −1, it has 6 O at 2.57 Å, where Y had 6 O at 2.28 Å. At a charge of 0, with one unpaired electron and 89% of the atoms' spin on two O, it has 6 O at 2.53 to 2.66 Å, where Y had 6 O at 2.28 Å. At a charge of +1, with two unpaired electrons and 69% of the atoms' spin on two O, it has 6 O at 2.50 to 2.60 Å, where Y had 6 O at 2.28 Å.", "The defect's own relaxation in HSE06 gained 0.43 eV at +1, 0.02 eV at 0 and 0.00 eV at −1. With self-interaction taken out, the study in r²SCAN traps a hole 1.14 eV from the valence-band top, at a charge of 0. Methods can differ by half an eV or more on such a carrier, even on one structure.", "At a charge of 0 the defect can capture an electron from the conduction-band bottom, which frees 4.89 eV. The atoms then move, by 2.9 amu^½ Å in mass-weighted distance, and give 1.33 eV to phonons, so the emission peaks at 3.55 eV. Of that relaxation, 0.31 eV is the correction for the cell's size, mostly for the ions' polarisation beyond it. The motion and its forces are only those within the cell. By the forces that set off that motion, the phonons' mean energy is 52 meV, and so the Huang–Rhys factor is 26. That makes the band 0.62 eV wide at half its height in the cold, and 0.71 eV at 300 K. The two states' parabolas cross 2.4 eV up, which is the classical barrier to capture without light. Any error in HSE06's gap passes into these energies. Stiff modes rule the phonons' mean energy, so the Huang–Rhys factor is a lower bound. This hybrid's light, as it's calculated here, wasn't checked against measurement.", "HSE06 often makes so wide a gap too narrow, by a few tenths of an eV or, in the widest, by over 2 eV, so levels may lie further from one edge or both than is given, and one just inside the true gap may be missed.", "The search can miss holes that are trapped on separate anions, and the hybrid was given a further start for them only where its notes say so, on one choice of atoms. So a state with several holes may lie lower than any here, by some tenths of an eV or more, which would move or add levels on the valence band's side."], "on DD-RSH-CAM": ["Our DFT code then relaxed the perfect cell and six of the defect's structures in DD-RSH-CAM, on the same lattice. The perfect cell's atoms moved by up to 0.01 Å, which gained 0.03 eV, and the defect's structures were given the same moves beforehand. The valence-band top and the gap of 7.08 eV are DD-RSH-CAM's by our DFT code for the crystal's own cell, whose atoms were relaxed likewise, but on a k-mesh and with its symmetry kept. That hardly changed the gap. DD-RSH-CAM's share of exact exchange falls from 100% at short range to 27% at long range, which is the inverse of the crystal's electronic permittivity, and is half way between at 0.3 Å.", "At each structure's end our DFT code searched for a lower electronic state, with the net spin free. The atoms were held in that search, so it can miss a state that is lower only once they have moved. For the states that count it found none more than 0.03 eV lower.", "At a charge of 0 the defect was also relaxed from the structure and spin that it has in HSE06, which gave no clearly lower state that it holds tightly.", "With r²SCAN, VASP also relaxed the states that are stable or nearly so in a larger supercell, of 160 atoms whose images lie 15.0 Å apart, and corrected them likewise. That changed their energies by +0.04 eV at 0 and −0.01 eV at −1. DD-RSH-CAM wasn't run in that cell, and its energies at those charges are given the same changes. Any other charge takes the change of the nearest one that was repeated without a trapped carrier. Where its own hole is spread and not trapped, that state takes the change of the one without it.", "As the Fermi level rises through the gap, the defect's charge goes from +1 to 0, then −1. (+1/0) lies 1.81 eV above the valence-band top and 5.27 eV below the conduction-band bottom. (0/−1) lies 1.98 eV above the valence-band top and 5.10 eV below the conduction-band bottom.", "Counting from the valence-band top, the study from r²SCAN's energies, in HSE06's gap of 5.7 eV, has (0/−1) at 1.14 eV. That puts (0/−1) 4.52 eV below HSE06's conduction-band bottom. That study's energy at a charge of 0 isn't plain r²SCAN's, whose self-interaction tends to spread a carrier. The trapped hole's energy is taken from its orbital, as calculated in the same structure without that carrier.", "At a charge of −1, it has 6 O at 2.57 Å, where Y had 6 O at 2.28 Å. At a charge of 0, with one unpaired electron and 83% of the atoms' spin on one O, it has 6 O at 2.49 to 2.66 Å, where Y had 6 O at 2.28 Å. At a charge of +1, with two unpaired electrons and 84% of the atoms' spin on two O, it has 6 O at 2.47 to 2.65 Å, where Y had 6 O at 2.28 Å.", "The defect's own relaxation in DD-RSH-CAM gained 1.09 eV at +1, 0.11 eV at 0 and 0.01 eV at −1. With self-interaction taken out, the study in r²SCAN traps a hole 1.14 eV from the valence-band top, at a charge of 0. Methods can differ by half an eV or more on such a carrier, even on one structure.", "At a charge of 0 the defect can capture an electron from the conduction-band bottom, which frees 5.10 eV. The atoms then move, by 2.9 amu^½ Å in mass-weighted distance, and give 1.33 eV to phonons, so the emission peaks at 3.77 eV. Of that relaxation, 0.34 eV is the correction for the cell's size, mostly for the ions' polarisation beyond it. The motion and its forces are only those within the cell. By the forces that set off that motion, the phonons' mean energy is 49 meV, and so the Huang–Rhys factor is 27. That makes the band 0.60 eV wide at half its height in the cold, and 0.70 eV at 300 K. The two states' parabolas cross 2.7 eV up, which is the classical barrier to capture without light. Any error in DD-RSH-CAM's gap passes into these energies. Stiff modes rule the phonons' mean energy, so the Huang–Rhys factor is a lower bound. This hybrid's light, as it's calculated here, wasn't checked against measurement.", "The charge 0 is stable by only 0.08 eV, which is within this method's error, so it may not be stable at all. In our tests on oxides of Zn, Cd or main-group metals, DD-RSH-CAM's gap was usually wider than the measured one, in nine of them by 0.7 eV on average. So this gap may be too wide, and levels may lie nearer one edge or both than is given.", "The search can miss holes that are trapped on separate anions, and the hybrid was given a further start for them only where its notes say so, on one choice of atoms. So a state with several holes may lie lower than any here, by some tenths of an eV or more, which would move or add levels on the valence band's side."]}, "run_times": ["HSE06 single point, with a search for lower states, in our DFT code, 2 runs (80 atoms): 240 to 388 s each on 8 vCPUs (AMD EPYC).", "HSE06 relaxation, with a search for lower states, in our DFT code, 7 runs (80 atoms): 232 to 6,279 s each on 8 vCPUs (AMD EPYC, Intel Xeon).", "HSE06 band edges of the host in our DFT code (40 atoms): 54 s on 16 vCPUs (AMD EPYC).", "HSE06 relaxation of the host's own cell in our DFT code (40 atoms): 318 s on 8 vCPUs (Intel Xeon).", "HSE06 band edges of the host in our DFT code (40 atoms): 151 s on 8 vCPUs (Intel Xeon).", "DD-RSH-CAM single point, with a search for lower states, in our DFT code, 2 runs (80 atoms): 312 to 528 s each on 8 vCPUs (AMD EPYC).", "DD-RSH-CAM relaxation, with a search for lower states, in our DFT code, 7 runs (80 atoms): 414 to 13,308 s each on 8 vCPUs (AMD EPYC, Intel Xeon).", "DD-RSH-CAM band edges of the host in our DFT code (40 atoms): 93 s on 16 vCPUs (AMD EPYC).", "DD-RSH-CAM relaxation of the host's own cell in our DFT code (40 atoms): 278 s on 8 vCPUs (AMD EPYC).", "DD-RSH-CAM band edges of the host in our DFT code (40 atoms): 675 s on 8 vCPUs (Intel Xeon).", "HSE06 single point of a reference in our DFT code, 2 runs (1 to 2 atoms): 19 to 32 s each on 8 vCPUs (AMD EPYC).", "r²SCAN single point, with a search for lower states, in our DFT code, 3 runs (80 atoms): 51 to 172 s each on 8 vCPUs (AMD EPYC, Intel Xeon).", "r²SCAN single point of a reference in our DFT code, 2 runs (1 to 2 atoms): 2 to 11 s each on 8 vCPUs (AMD EPYC, Intel Xeon)."]}